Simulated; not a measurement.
{"fragment": "Zr(CH3CH(CH2)CH3)CpCl2", "formula": "ZrC9H14Cl2", "abbreviations": {"CH3CH(CH2)CH3": "isobutyl, C4H9", "Cp": "cyclopentadienyl, C5H5"}, "face": "D0₂₃-ZrAl₃(110)", "about": "Part of a network of reactions for the thermal atomic layer deposition of ZrAl3 on itself. The slab was cut from the crystal at rev-vdW-DF2's lattice (a = 4.007, c = 17.296 Å), and is 8.6 Å thick, with its lowest 57% of atoms held and Al outermost. In rev-vdW-DF2 it had the lowest surface energy of 26 endings of 5 low-index faces that aren't polar, each in its smallest cell, at chemical potentials midway between those of the film's equilibria with its two neighbouring solids. In rev-vdW-DF2's tests of this slab with Cl, CO and an adatom, a finer k-mesh than the energies' moved an energy of adsorption by up to 0.03 eV (1.9%), a wider cell (where the site was the same) by 0.01 eV (0.7%), and more held layers by 0.05 eV (3.6%), where the percentages are of those energies' mean size. The film is taken to be this form of the crystal, though it may grow in another, or be amorphous.", "method": "Plane-wave PAW DFT. rev-vdW-DF2 made the structures and vibrations, from starts that learned potentials proposed, and r²SCAN+rVV10, optB88-vdW and RPBE are single points on those structures. optB88-vdW is close kin to rev-vdW-DF2, so their agreement shows little, and RPBE has no dispersion, so it binds large fragments too weakly. A star marks what is adsorbed. Each fragment is alone in its cell on a clean face, where a film that grows is crowded and rough. Energies are electronic, with no zero-point energy unless they say so. The slab is Al110Zr30, with its lowest 80 atoms held, in a cell of 2.45 nm² by 27.5 Å, with a dipole correction. Its k-mesh is 2×2 shifted for structures and 2×2 shifted for energies, which are extrapolated from a Gaussian smearing of 0.2 eV. Each energy had a search for lower electronic states. rev-vdW-DF2's also tested for a magnet, and the other methods have spin only where it found one. Free molecules and solids were relaxed in rev-vdW-DF2 too, in cells and meshes of their own, and each method has one cutoff for them and the slab. Atoms count as bonded within 1.22 times the sum of their covalent radii plus 0.1 Å, and hollows of different stacking aren't told apart. Wavenumbers are with the slab held still, so by the reduced mass the stretch of a bond to one of its atoms is too low, by up to about half where that atom is much the lighter.", "search": "The learned potential PET-MAD relaxed 112 starts, which were made by docking it at random sites. It then tried 96 changes to the lowest. Another learned potential relaxed 144 more starts. DFT relaxed 5 of the proposed structures.", "known_errors": ["Against 9 binding energies of H, O and small molecules on Ru, Rh and Ir, derived from measurements, the mean absolute error was 0.33 eV (29% of the mean size) in rev-vdW-DF2, 0.49 (43%) in r²SCAN+rVV10, 0.33 (29%) in optB88-vdW and 0.29 (25%) in RPBE. In rev-vdW-DF2, all of them were too strong. RPBE's error is mostly that of NH₃ and two alkanes, which it binds too weakly or not at all. In rev-vdW-DF2, 7 differences between them of over 0.2 eV (0.61 on average) were 25% off, and 100% had the right sign. So rev-vdW-DF2 missed our pass mark (0.2 eV and 25%, with differences under 50% off and 85% right in sign). Trends between faces are barely tested. No measured case had a halogen, a precursor or a large ligand, or was on Mo or a compound.", "In all 26 whole reactions that were checked against tabulated enthalpies (of metal halides, carbonyls and RuO₄), all four methods put the way from the gaseous precursor to the film too far uphill, by a mean 1.6 to 1.9 eV a molecule (47% to 57% of the mean size). Their spread doesn't show this error, and how it's shared among the steps is unknown.", "A random 75 early fragments were searched again, about three times as hard and from another seed. In rev-vdW-DF2 that found a state over 0.1 eV lower (3% of a mean formation energy) in 6 of them, by at most 0.8 eV. The larger ones among them had had about 50 to 65 starts on PET-MAD, where later ones have 112."], "first_starts_that_became_something_else_on_PET-MAD": {"Zr(CH3CH(CH2)CH3)CpCl* + Cl*": 11, "ZrCpCl2* + CH3CH(CH2)CH3*": 7, "ZrCpCl* + CH3CH(CH2)CH3* + Cl*": 1, "Zr(cyclo[CCHCHCHCH])(CH3CH(CH2)CH3)Cl2* + H*": 1}, "formation_energy_eV": {"reaction": "Zr(solid) + 9 CH4(g) + 2 HCl(g) → Zr(CH3CH(CH2)CH3)CpCl2* + 12 H2(g)", "rev-vdW-DF2": 2.89, "r²SCAN+rVV10": 3.53, "optB88-vdW": 2.64, "RPBE": 6.25, "range": "3.61 eV, 94% of their mean size (0.89 eV without RPBE)", "signs": "agree"}, "in_rev-vdW-DF2": {"bonded": "Zr to 4 Al and 1 Zr; C to 1 Al; Cl to 1 Al (×2)", "bonds_to_the_slab_Å": {"Zr1–Al(s)": [3.04, 3.16, 3.27, 3.31], "Zr1–Zr(s)": [3.24], "C2–Al(s)": [2.09], "Cl25–Al(s)": [2.44], "Cl26–Al(s)": [2.32]}, "own_bonds_Å": {"Zr1–C2": 2.87, "C2–C5": 1.55, "C5–C7": 1.53, "C5–C11": 1.53, "Zr1–C15": 2.55, "Zr1–C17": 2.59, "C15–C17": 1.42, "Zr1–C19": 2.63, "C17–C19": 1.41, "Zr1–C21": 2.57, "C19–C21": 1.42, "Zr1–C23": 2.51, "C15–C23": 1.42, "C21–C23": 1.43, "Zr1–Cl25": 2.58, "Zr1–Cl26": 2.67}, "bader_charge_e": -1.25, "bader_charges_e": {"Zr1": 1.58, "C2": -0.68, "C5": 0.07, "C7": 0.02, "C11": 0.01, "C15": -0.13, "C17": -0.13, "C19": -0.1, "C21": -0.24, "C23": -0.18, "Cl25": -0.77, "Cl26": -0.8}, "work_function_eV": {"clean": 4.21, "with_it": 3.88}, "d_band_centre_of_the_bonded_atoms_when_clean_eV": 1.24, "largest_move_of_a_slab_atom_Å": 0.3, "poses_and_their_eV_above_it_on_the_structures_mesh": [["Zr to 4 Al and 1 Zr; C to 1 Al; Cl to 1 Al (×2)", 0.0], ["Zr to 4 Al and 1 Zr; C to 1 Al; Cl to 1 Al (×2)", 0.02], ["Zr to 2 Al and 1 Zr; Cl to 1 Al (×2)", 0.09], ["Zr to 2 Al and 1 Zr; Cl to 1 Al (×2)", 0.18], ["Zr to 4 Al and 1 Zr; Cl to 1 Al (×2)", 0.19]], "structure_Å": "Zr1 0.00 0.00 1.79; C2 -0.43 -2.84 1.96; H3 -1.51 -3.03 1.77; H4 -0.48 -2.14 2.82; C5 0.19 -4.16 2.46; H6 0.11 -4.87 1.61; C7 -0.65 -4.75 3.60; H8 -1.70 -4.88 3.30; H9 -0.26 -5.73 3.91; H10 -0.64 -4.08 4.48; C11 1.67 -4.12 2.84; H12 2.06 -5.15 2.95; H13 2.29 -3.62 2.08; H14 1.85 -3.60 3.79; C15 1.21 -0.88 3.86; H16 0.90 -1.83 4.28; C17 0.71 0.39 4.25; H18 -0.07 0.57 4.99; C19 1.41 1.38 3.53; H20 1.28 2.45 3.62; C21 2.31 0.73 2.65; H22 3.14 1.23 2.13; C23 2.18 -0.68 2.84; H24 2.77 -1.45 2.34; Cl25 -2.49 -0.47 2.26; Cl26 -0.99 2.45 2.17; Zr(s) -0.07 0.26 -1.44; Al(s) -0.18 2.79 0.02; Al(s) 2.20 1.33 -0.04; Al(s) 0.03 -2.43 -0.04; Al(s) -2.50 -0.80 -0.16"}, "run_times": ["a search for a fragment's poses with the learned potential PET-MAD (166 atoms): 1,837 s on 16 vCPUs (Intel Xeon).", "relaxations with a learned potential, and not DFT (166 atoms): 49 s on one shared H100.", "rev-vdW-DF2 relaxation of a slab, 6 runs (140 to 166 atoms): 65 to 2,093 s each on 16 vCPUs (AMD EPYC, Intel Xeon).", "rev-vdW-DF2 single point on a slab, with a search for lower electronic states, 4 runs (140 to 166 atoms): 54 to 487 s each on 16 vCPUs (AMD EPYC, Intel Xeon).", "r²SCAN+rVV10 single point on a slab, with a search for lower electronic states, 2 runs (140 to 166 atoms): 197 to 318 s each on 16 vCPUs (AMD EPYC, Intel Xeon).", "optB88-vdW single point on a slab, with a search for lower electronic states, 2 runs (140 to 166 atoms): 87 to 152 s each on 16 vCPUs (Intel Xeon).", "RPBE single point on a slab, with a search for lower electronic states, 2 runs (140 to 166 atoms): 33 to 53 s each on 16 vCPUs (AMD EPYC).", "rev-vdW-DF2 force constants of an adsorbate by finite differences in the DFT code, 5 runs (166 atoms): 823 to 2,746 s each on 16 vCPUs (AMD EPYC, Intel Xeon)."]}